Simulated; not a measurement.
{"formula": "ErAu2In", "space_group": "Fm-3m", "property": "shifts of the vibrations at Γ with pressure", "method": {"name": "harmonic modes at Γ, from force constants by perturbation theory in r²SCAN, in cells with 2% less and more volume, with the shape and atoms relaxed", "program": "Our DFT code, with our own scripts for the modes and their slopes", "known_error": "In our only test on a metal, Sb, the slope was nearly twice the measured one, while in 14 insulators without moments, half of 62 measured slopes, all under 10 cm⁻¹ per GPa, were met within 0.4."}, "notes": ["A Grüneisen parameter is −d ln ν/d ln V, and a slope is that times the frequency over the bulk modulus, both at zero pressure and 0 K.", "In our tests, two codes' Grüneisen parameters differed by up to 0.15 for lines above 170 cm⁻¹, and mostly by up to 0.4 for those from 90 to 150, and none under 90 was compared. For a line near 90 cm⁻¹ that pressure softens fast, they were −5.9 and −4.4.", "In our tests on 20 non-magnetic metals in r²SCAN, 1.5 times the k-points along each axis changed the highest line's Grüneisen parameter by 3% or less in 18, and by 10 and 14% in the other two.", "The k-points can move a metal's low modes far: in our tests a denser mesh raised one by half in one metal, and made a large imaginary one real in another.", "Our tests of these vibrations against measurement had no crystal with a partly filled 4f shell in the core.", "The values leave out spin–orbit coupling.", "The remaining notes are on the crystal's structure and ground state.", "Er is calculated as trivalent, with its 4f electrons held in the core, so their moment and levels are left out. Its PAW file is pslibrary's, regenerated with an added f projector that was set by agreement with VASP.", "The ground state's values with spin–orbit coupling are our DFT code's without it, plus the changes that VASP finds in r²SCAN, since our DFT code can't add it with our PAW files that hold 4f electrons in the core."], "caution": "Some of these results are doubtful; see the notes after them.", "values": {"highest_mode_slope_cm-1_per_GPa": 2.6, "highest_mode_gruneisen_parameter": 2.4, "least_gruneisen_parameter_of_modes_from_50_cm-1": 2.4, "modes": [{"frequency_cm-1": 66, "symmetry": "T2g", "allowed_in": "Raman", "gruneisen_parameter": 3.1, "slope_cm-1_per_GPa": 1.9, "kinetic_energy_and_motion": "Au 100%"}, {"frequency_cm-1": 98, "symmetry": "T1u", "allowed_in": "infrared", "gruneisen_parameter": 3.2, "slope_cm-1_per_GPa": 3.0, "kinetic_energy_and_motion": "Au 41%, In 37%, Er 22%"}, {"frequency_cm-1": 117, "symmetry": "T1u", "allowed_in": "infrared", "gruneisen_parameter": 2.4, "slope_cm-1_per_GPa": 2.6, "kinetic_energy_and_motion": "Er 53%, In 46%"}], "bulk_modulus_GPa": 107}, "structure": {"cell": {"a": 6.896}, "sites": [["Er", "4a", 0, 0, 0], ["Au", "8c", 0.25, 0.25, 0.25], ["In", "4b", 0.5, 0.5, 0.5]], "relaxed_in": "r²SCAN", "starting_structure": "a measured one from the Crystallography Open Database"}, "ground_state": {"method": "r²SCAN", "program": "our DFT code", "energy_above_hull_meV_per_atom": 0, "magnetic_order_without_4f_moments": "none"}, "notes_on_the_results": {"notes": ["If it's really a metal, free electrons largely hide the infrared lines.", "A separate calculation of its harmonic spectrum, by frozen waves, found no imaginary mode at its own wavevectors."]}, "run_times": {"this_property": ["Our DFT code, r²SCAN relaxation in a fixed cell, 3 runs (4 atoms, 14×14×14 k-mesh, 1 step): 13 to 20 s each on 4 vCPUs (Intel Xeon), summing to 50 s.", "Our DFT code, r²SCAN DFPT Γ-point phonons with their ground state, 3 runs (4 atoms, 14×14×14 k-mesh): 85 s to 4.0 min each on 16 vCPUs, summing to 8.3 min.", "Together these used 2.3 vCPU-hours."]}}